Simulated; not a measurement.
{"formula": "La3AgGa", "space_group": "Cmcm", "property": "magnetic ground state among collinear orders", "method": {"name": "r²SCAN", "program": "dft", "known_error": "On metals with no moment on V to Ni or in an f shell in our tests, it told rightly whether a magnet has a net moment or is an antiferromagnet in 4 of 7, gave moments to 7 of 18 that have no magnetic order, and made weak magnets' moments several times too large. Its competing phases and elements may have used any of our builds. Put on one zero, their energies agreed within 0.13 meV per atom in nine of ten, but about one magnetic run in fifty ended in another state."}, "notes": ["The moments are spins alone, and a site's is that within a sphere whose radius is about 0.4 of its atom's shortest bond.", "A label such as La1 counts that element's sites, in the structure's order.", "The polarisation is averaged over about 0.1 eV.", "r²SCAN can give a metal moments that are too large, or that the real one lacks, and can choose the wrong order."], "caution": "Some of these results are doubtful; see the notes after them.", "values": {"magnetic_order": "ferromagnetic", "kind_of_order_is_decided_in_this_method": false, "net_moment_μB_per_formula_unit": 1.56, "magnetisation_T": 0.12, "site_moments_μB": {"La1": 0.29, "La2": 0.14, "La3": 0.25, "Ga": -0.05}, "spin_polarisation_at_fermi_level_percent": 15, "list_of_orders": [{"order": "parallel spins (0.2 μB on only half of the La)", "energy_meV_per_magnetic_atom": -0.8}, {"order": "parallel spins (0.3 μB on only 1/3 of the La)", "energy_meV_per_magnetic_atom": -0.5}, {"order": "parallel spins", "energy_meV_per_magnetic_atom": 0}, {"order": "spins opposed in all of the La2–La3 pairs at 3.68 Å (0.2 μB on only half of the La)", "energy_meV_per_magnetic_atom": 5.1}]}, "structure": {"cell": {"a": 5.444, "b": 20.122, "c": 5.424}, "sites": [["La", "4c", 0, 0.0651, 0.25], ["La", "4c", 0, 0.2494, 0.25], ["La", "4c", 0, 0.4321, 0.25], ["Ag", "4c", 0, 0.6529, 0.25], ["Ga", "4c", 0, 0.845, 0.25]], "relaxed_in": "r²SCAN", "starting_structure": "a calculated one from the Alexandria database"}, "ground_state": {"method": "r²SCAN", "program": "dft", "energy_above_hull_meV_per_atom": 45}, "notes_on_the_results": {"notes": ["By their coarse meshes of k-points, the list's energies can be several meV off.", "The magnetic order is undecided, since the lowest states are too close to rank with confidence. One of them has a net moment of 1.0 μB per formula unit, and the values are for another.", "This is the lowest state found from 20 collinear starts. The list's distances and energies, per magnetic atom, are from rougher runs with fewer k-points, on the structure relaxed from parallel spins. With the two compared states relaxed and with the full k-points, the best other state lies 4.0 meV per magnetic atom higher. The list leaves out further states, from +5.2 up. The atoms that count as magnetic here are 2/3 of the La."]}}